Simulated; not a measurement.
{"material": "amorphous Ni₅₀W₃₈B₁₂", "nominal_atomic_percent": {"B": 12.0, "Ni": 50.0, "W": 38.0}, "how_its_cells_were_made": "The learned potential PET-MAD-S 1.6 cooled 6 melts of about 100 atoms (starting temperature 4400 to 4500 K) at 120 K/ps, with its pressure corrected to DFT's, to 45% of their starting temperature, and then to 300 K in a few ps. VASP, in r²SCAN at one k-point, without spin, then relaxed each glass's atoms and volume at 0 K. So fast a quench leaves more disorder than a real glass has, and the composition may really crystallise or unmix.", "cell": "Number 5 of 6. One cell's values scatter about the glass's.", "atoms_in_the_cell": {"B": 12, "Ni": 50, "W": 38}, "structure": {"method": "A learned potential's quench, relaxed in r²SCAN by VASP.", "cubic_cell_side_angstrom": 10.65, "positions_angstrom": {"B": [[4.47, 8.93, 0.53], [6.02, 7.43, 9.19], [7.34, 2.04, 7.43], [7.32, 8.03, 10.53], [4.49, 4.51, 7.76], [0.73, 0.99, 2.59], [3.36, 1.37, 5.19], [0.41, 6.0, 8.24], [10.62, 3.15, 0.49], [7.58, 10.22, 5.15], [3.17, 8.46, 7.48], [0.65, 0.25, 6.94]], "Ni": [[5.75, 6.99, 5.48], [2.41, 3.26, 4.91], [4.03, 6.6, 7.42], [7.77, 1.85, 5.37], [10.4, 5.59, 6.37], [7.87, 1.07, 9.11], [2.79, 1.69, 3.12], [3.33, 10.14, 4.24], [10.1, 7.77, 7.41], [3.89, 2.65, 6.78], [4.18, 8.48, 2.39], [4.87, 1.77, 10.47], [8.41, 7.34, 1.31], [1.65, 8.92, 8.74], [6.09, 3.35, 6.49], [8.33, 6.13, 5.1], [10.22, 7.74, 5.02], [7.91, 8.08, 8.6], [9.59, 10.3, 5.71], [4.77, 2.56, 1.97], [4.04, 8.0, 9.42], [4.17, 4.06, 0.32], [9.89, 1.44, 10.39], [7.52, 10.53, 7.15], [5.44, 4.96, 2.35], [0.52, 9.96, 0.13], [6.52, 3.57, 0.7], [8.98, 2.7, 1.68], [1.77, 4.23, 0.41], [3.6, 8.06, 5.49], [8.84, 3.78, 4.11], [8.55, 3.45, 9.84], [5.69, 7.2, 0.76], [10.57, 8.09, 1.81], [9.72, 1.54, 3.82], [3.64, 6.22, 1.11], [6.92, 2.87, 3.01], [1.53, 2.27, 6.99], [6.7, 9.17, 1.68], [0.29, 9.82, 3.56], [6.59, 4.74, 4.58], [4.83, 5.69, 9.48], [9.54, 0.1, 1.84], [4.05, 6.5, 3.6], [1.39, 6.04, 1.92], [8.62, 9.62, 10.62], [0.07, 3.41, 5.43], [1.71, 7.03, 7.05], [9.13, 5.62, 8.53], [2.19, 10.2, 2.03]], "W": [[2.15, 4.62, 7.15], [1.22, 0.95, 8.98], [8.43, 4.05, 6.69], [6.14, 3.46, 8.97], [0.22, 3.7, 8.81], [5.46, 8.85, 7.3], [1.92, 1.79, 0.77], [10.11, 5.35, 0.5], [6.59, 5.86, 7.51], [1.14, 1.05, 4.92], [2.18, 8.14, 0.55], [3.03, 2.96, 9.12], [7.99, 4.94, 2.09], [4.26, 5.03, 5.5], [10.3, 7.61, 9.91], [7.18, 1.16, 0.76], [3.31, 10.47, 10.06], [4.88, 2.81, 4.3], [7.36, 5.71, 10.13], [3.08, 0.04, 7.03], [1.93, 8.02, 3.42], [2.22, 6.11, 9.5], [8.58, 8.81, 3.49], [0.55, 3.43, 2.79], [3.04, 4.29, 2.67], [5.33, 0.98, 8.19], [7.44, 0.54, 3.21], [4.76, 0.19, 1.85], [1.65, 5.74, 4.63], [9.63, 1.77, 7.27], [5.46, 0.62, 5.61], [6.68, 6.98, 3.2], [5.75, 9.15, 4.23], [1.31, 9.11, 5.86], [9.79, 9.98, 8.48], [6.14, 9.8, 9.82], [10.02, 6.0, 3.33], [7.93, 8.2, 6.14]]}}, "density": {"method": "The volume that VASP's r²SCAN gave after the learned potential's quench.", "known_error": "Against 31 measured amorphous metals it was 3% high on average, and its root-mean-square error in a change was 9%.", "g_per_cm3": 13.8}, "resistivity": {"method": "Calculated by the Kubo–Greenwood formula, in r²SCAN without spin, by our plane-wave PAW DFT code, at 500 eV on a shifted 3×3×3 mesh. The formula's delta function is broadened to a half-width of 0.1 eV at 1/e of its height. The conductivity is averaged over the axes. The structure is VASP's relaxed one, with no thermal motion, so the temperature enters only by the Fermi function. Spin–orbit coupling, localisation beyond the cell, and a real sample's impurities, voids and surfaces are left out.", "known_error": "It narrowly missed our bar on 93 measured amorphous metals with under 40% of Mn, Fe and Co. It was about 10% low on average, and the root-mean-square error of the logarithm was 26% (32% among films), against 53% for one constant. By a split made afterwards, the 71 that are based on transition metals give 21% against 28%, with 83% of clearly different pairs in the right order, where our bar is 85%. All ten that measure over 300 µΩ cm came out at 0.4 to 0.7 of that. Only one of the 93 held nitrogen, and none was a boride or phosphide of an early transition metal.", "cautions": ["Some of these results are doubtful; see the notes after them."], "at_300_k_microohm_cm": 152.0, "at_other_broadenings_microohm_cm": {"0.05 eV": 157.0, "0.2 eV": 148.0, "0.4 eV": 143.0}, "notes_on_the_results": {"cautions": ["In this cell, the program found no broadening at which the conductivity is level at 300 K.", "Among the checked alloys that were calculated at 100 to 200 µΩ cm, one constant did as well as this method (22%), so a small difference from another such alloy may not be real."]}}, "density_of_states": {"method": "Our sums over the same levels, in r²SCAN without spin, by our plane-wave PAW DFT code, each broadened by exp(−x²/s²) with s = 0.15 eV, and counting both spins.", "known_error": "It wasn't checked against measurements. A measured Sommerfeld coefficient is larger than the bare one, by the electrons' coupling to vibrations and spins.", "at_the_fermi_level_per_ev_and_atom": 0.71}, "run_times": ["r²SCAN ground state and Kubo–Greenwood sums in our DFT code (100 atoms): 200 s on 16 vCPUs (AMD EPYC)."]}